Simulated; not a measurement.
{"formula": "NH4In(HPO3)2", "space_group": "P6_3mc", "property": "infrared spectrum", "method": {"name": "r²SCAN+rVV10, from the harmonic vibrations at Γ and the Born charges, with the response to a field in r²SCAN", "program": "dft", "known_error": "In our tests of r²SCAN on 200 measured infrared and Raman lines of 41 crystals, half of the frequencies were within 1.6% and nine in ten within 7%, soft ones worst, but no intensity was compared with a measurement."}, "notes": ["By symmetry, the optical modes are 16E2, seen in Raman spectra alone; 12A1 + 15E1, seen in both Raman and infrared spectra; and 3A2 + 13B1 + 3B2, seen in neither.", "Only a few kinds of bond are examined in naming a mode's motion, so it may also stretch others.", "The lines are at their harmonic, transverse frequencies, and a negative one is imaginary. Stability away from Γ wasn't calculated. Intensities are areas, averaged over directions and for a mole of the formula as it's written. A relative one has the largest as 100, and is null where symmetry forbids the line. Brackets give the direction of the field that is absorbed. Only the main shares of the kinetic energy are given.", "Harmonic stretches of bonds to H lie several per cent above the real ones.", "The remaining notes are on the crystal's structure and ground state.", "The gap in r²SCAN+rVV10 is typically 20 to 30% too narrow, by our tests."], "caution": "Some of these results are doubtful; see the notes after them.", "values": {"infrared_active_lines": 27, "strongest_line_cm-1": null, "as_calculated_for_the_unstable_structure": {"strongest_line_cm-1": 1044, "its_intensity_km_per_mol": 2502, "total_intensity_km_per_mol": 9182, "highest_polar_longitudinal_frequency_cm-1": 3470, "lines": [{"frequency_cm-1": -339, "symmetry": "A2", "relative_intensity": null, "raman_active": false, "kinetic_energy": "H 94%", "motion": "turns NH₄ groups"}, {"frequency_cm-1": -339, "symmetry": "B2", "relative_intensity": null, "raman_active": false, "kinetic_energy": "H 94%", "motion": "turns NH₄ groups"}, {"frequency_cm-1": -86, "symmetry": "E1 (⊥ c)", "relative_intensity": 6, "raman_active": true, "kinetic_energy": "H 49%, O 42%"}, {"frequency_cm-1": -76, "symmetry": "E2", "relative_intensity": null, "raman_active": true, "kinetic_energy": "H 41%, O 30%, In 16%"}, {"frequency_cm-1": 34, "symmetry": "B2", "relative_intensity": null, "raman_active": false, "kinetic_energy": "O 100%", "motion": "turns HPO₃ groups"}, {"frequency_cm-1": 37, "symmetry": "A2", "relative_intensity": null, "raman_active": false, "kinetic_energy": "O 99%", "motion": "turns HPO₃ groups"}, {"frequency_cm-1": 54, "symmetry": "E2", "relative_intensity": null, "raman_active": true, "kinetic_energy": "O 52%, In 26%"}, {"frequency_cm-1": 69, "symmetry": "B1", "relative_intensity": null, "raman_active": false, "kinetic_energy": "In 44%, O 33%, P 22%", "motion": "shifts HPO₃ groups"}, {"frequency_cm-1": 95, "symmetry": "E2", "relative_intensity": null, "raman_active": true, "kinetic_energy": "H 37%, O 32%"}, {"frequency_cm-1": 112, "symmetry": "E1 (⊥ c)", "relative_intensity": 0, "raman_active": true, "kinetic_energy": "O 44%, H 32%"}, {"frequency_cm-1": 155, "symmetry": "E1 (⊥ c)", "relative_intensity": 0, "raman_active": true, "kinetic_energy": "N 40%, H 22%, In 18%"}, {"frequency_cm-1": 158, "symmetry": "E2", "relative_intensity": null, "raman_active": true, "kinetic_energy": "N 33%, H 24%, O 22%"}, {"frequency_cm-1": 161, "symmetry": "A2", "relative_intensity": null, "raman_active": false, "kinetic_energy": "O 95%", "motion": "turns HPO₃ groups"}, {"frequency_cm-1": 161, "symmetry": "B2", "relative_intensity": null, "raman_active": false, "kinetic_energy": "O 95%", "motion": "turns HPO₃ groups"}, {"frequency_cm-1": 191, "symmetry": "E2", "relative_intensity": null, "raman_active": true, "kinetic_energy": "O 38%, H 19%, N 18%"}, {"frequency_cm-1": 196, "symmetry": "B1", "relative_intensity": null, "raman_active": false, "kinetic_energy": "N 33%, O 26%, P 26%"}, {"frequency_cm-1": 196, "symmetry": "E1 (⊥ c)", "relative_intensity": 15, "raman_active": true, "kinetic_energy": "O 39%, H 19%"}, {"frequency_cm-1": 210, "symmetry": "A1 (∥ c)", "relative_intensity": 7, "raman_active": true, "kinetic_energy": "N 61%, H 17%", "motion": "shifts NH₄ groups"}, {"frequency_cm-1": 219, "symmetry": "A1 (∥ c)", "relative_intensity": 0, "raman_active": true, "kinetic_energy": "P 42%, O 33%, In 16%", "motion": "shifts HPO₃ groups"}, {"frequency_cm-1": 255, "symmetry": "B1", "relative_intensity": null, "raman_active": false, "kinetic_energy": "N 45%, P 24%", "motion": "shifts NH₄ groups"}, {"frequency_cm-1": 261, "symmetry": "E1 (⊥ c)", "relative_intensity": 1, "raman_active": true, "kinetic_energy": "O 69%"}, {"frequency_cm-1": 263, "symmetry": "E2", "relative_intensity": null, "raman_active": true, "kinetic_energy": "O 68%"}, {"frequency_cm-1": 273, "symmetry": "A1 (∥ c)", "relative_intensity": 1, "raman_active": true, "kinetic_energy": "In 40%, O 31%, P 19%"}, {"frequency_cm-1": 282, "symmetry": "B1", "relative_intensity": null, "raman_active": false, "kinetic_energy": "In 42%, O 29%, P 27%"}, {"frequency_cm-1": 309, "symmetry": "E1 (⊥ c)", "relative_intensity": 22, "raman_active": true, "kinetic_energy": "O 83%", "motion": "turns HPO₃ groups"}, {"frequency_cm-1": 310, "symmetry": "E2", "relative_intensity": null, "raman_active": true, "kinetic_energy": "O 82%", "motion": "turns HPO₃ groups"}, {"frequency_cm-1": 438, "symmetry": "E2", "relative_intensity": null, "raman_active": true, "kinetic_energy": "O 72%, P 22%", "motion": "bends HPO₃ groups"}, {"frequency_cm-1": 439, "symmetry": "E1 (⊥ c)", "relative_intensity": 0, "raman_active": true, "kinetic_energy": "O 72%, P 23%", "motion": "bends HPO₃ groups"}, {"frequency_cm-1": 482, "symmetry": "E1 (⊥ c)", "relative_intensity": 0, "raman_active": true, "kinetic_energy": "O 79%, P 17%", "motion": "bends HPO₃ groups"}, {"frequency_cm-1": 482, "symmetry": "E2", "relative_intensity": null, "raman_active": true, "kinetic_energy": "O 79%, P 17%", "motion": "bends HPO₃ groups"}, {"frequency_cm-1": 535, "symmetry": "A1 (∥ c)", "relative_intensity": 8, "raman_active": true, "kinetic_energy": "P 50%, O 49%", "motion": "bends HPO₃ groups"}, {"frequency_cm-1": 555, "symmetry": "B1", "relative_intensity": null, "raman_active": false, "kinetic_energy": "O 54%, P 44%", "motion": "bends HPO₃ groups"}, {"frequency_cm-1": 636, "symmetry": "A1 (∥ c)", "relative_intensity": 8, "raman_active": true, "kinetic_energy": "O 63%, P 33%", "motion": "bends HPO₃ groups"}, {"frequency_cm-1": 659, "symmetry": "B1", "relative_intensity": null, "raman_active": false, "kinetic_energy": "O 66%, P 30%", "motion": "bends HPO₃ groups"}, {"frequency_cm-1": 1004, "symmetry": "A1 (∥ c)", "relative_intensity": 1, "raman_active": true, "kinetic_energy": "O 89%", "motion": "stretches P–O symmetrically"}, {"frequency_cm-1": 1005, "symmetry": "B1", "relative_intensity": null, "raman_active": false, "kinetic_energy": "O 89%", "motion": "stretches P–O symmetrically"}, {"frequency_cm-1": 1028, "symmetry": "E1 (⊥ c)", "relative_intensity": 3, "raman_active": true, "kinetic_energy": "H 72%, P 21%", "motion": "bends HPO₃ groups"}, {"frequency_cm-1": 1029, "symmetry": "E2", "relative_intensity": null, "raman_active": true, "kinetic_energy": "H 53%, P 31%, O 16%", "motion": "bends HPO₃ groups"}, {"frequency_cm-1": 1031, "symmetry": "E2", "relative_intensity": null, "raman_active": true, "kinetic_energy": "H 74%, O 22%", "motion": "bends HPO₃ groups"}, {"frequency_cm-1": 1033, "symmetry": "E1 (⊥ c)", "relative_intensity": 3, "raman_active": true, "kinetic_energy": "H 55%, O 34%", "motion": "bends HPO₃ groups"}, {"frequency_cm-1": 1044, "symmetry": "E2", "relative_intensity": null, "raman_active": true, "kinetic_energy": "H 48%, O 26%, P 25%"}, {"frequency_cm-1": 1044, "symmetry": "E1 (⊥ c)", "relative_intensity": 100, "raman_active": true, "kinetic_energy": "H 48%, P 28%, O 24%"}, {"frequency_cm-1": 1073, "symmetry": "A1 (∥ c)", "relative_intensity": 10, "raman_active": true, "kinetic_energy": "O 91%", "motion": "stretches P–O symmetrically"}, {"frequency_cm-1": 1088, "symmetry": "B1", "relative_intensity": null, "raman_active": false, "kinetic_energy": "O 90%", "motion": "stretches P–O symmetrically"}, {"frequency_cm-1": 1107, "symmetry": "E1 (⊥ c)", "relative_intensity": 83, "raman_active": true, "kinetic_energy": "O 60%, P 28%", "motion": "stretches P–O antisymmetrically"}, {"frequency_cm-1": 1109, "symmetry": "E2", "relative_intensity": null, "raman_active": true, "kinetic_energy": "O 60%, P 29%", "motion": "stretches P–O antisymmetrically"}, {"frequency_cm-1": 1406, "symmetry": "E2", "relative_intensity": null, "raman_active": true, "kinetic_energy": "H 84%", "motion": "bends NH₄ groups"}, {"frequency_cm-1": 1407, "symmetry": "E1 (⊥ c)", "relative_intensity": 14, "raman_active": true, "kinetic_energy": "H 83%", "motion": "bends NH₄ groups"}, {"frequency_cm-1": 1500, "symmetry": "A1 (∥ c)", "relative_intensity": 9, "raman_active": true, "kinetic_energy": "H 87%", "motion": "bends NH₄ groups"}, {"frequency_cm-1": 1511, "symmetry": "B1", "relative_intensity": null, "raman_active": false, "kinetic_energy": "H 88%", "motion": "bends NH₄ groups"}, {"frequency_cm-1": 1684, "symmetry": "E2", "relative_intensity": null, "raman_active": true, "kinetic_energy": "H 100%", "motion": "bends NH₄ groups"}, {"frequency_cm-1": 1685, "symmetry": "E1 (⊥ c)", "relative_intensity": 0, "raman_active": true, "kinetic_energy": "H 100%", "motion": "bends NH₄ groups"}, {"frequency_cm-1": 2489, "symmetry": "A1 (∥ c)", "relative_intensity": 5, "raman_active": true, "kinetic_energy": "H 97%", "motion": "stretches P–H"}, {"frequency_cm-1": 2492, "symmetry": "B1", "relative_intensity": null, "raman_active": false, "kinetic_energy": "H 97%", "motion": "stretches P–H"}, {"frequency_cm-1": 2506, "symmetry": "A1 (∥ c)", "relative_intensity": 1, "raman_active": true, "kinetic_energy": "H 97%", "motion": "stretches P–H"}, {"frequency_cm-1": 2507, "symmetry": "B1", "relative_intensity": null, "raman_active": false, "kinetic_energy": "H 97%", "motion": "stretches P–H"}, {"frequency_cm-1": 3346, "symmetry": "A1 (∥ c)", "relative_intensity": 2, "raman_active": true, "kinetic_energy": "H 100%", "motion": "stretches N–H symmetrically"}, {"frequency_cm-1": 3347, "symmetry": "B1", "relative_intensity": null, "raman_active": false, "kinetic_energy": "H 100%", "motion": "stretches N–H symmetrically"}, {"frequency_cm-1": 3411, "symmetry": "E2", "relative_intensity": null, "raman_active": true, "kinetic_energy": "H 92%", "motion": "stretches N–H antisymmetrically"}, {"frequency_cm-1": 3411, "symmetry": "E1 (⊥ c)", "relative_intensity": 37, "raman_active": true, "kinetic_energy": "H 92%", "motion": "stretches N–H antisymmetrically"}, {"frequency_cm-1": 3458, "symmetry": "A1 (∥ c)", "relative_intensity": 27, "raman_active": true, "kinetic_energy": "H 92%", "motion": "stretches N–H antisymmetrically"}, {"frequency_cm-1": 3470, "symmetry": "B1", "relative_intensity": null, "raman_active": false, "kinetic_energy": "H 92%", "motion": "stretches N–H antisymmetrically"}]}}, "structure": {"cell": {"a": 5.456, "c": 13.004}, "sites": [["N", "2b", "1/3", "2/3", 0], ["H", "2a", 0, 0, 0.2439], ["H", "2b", "1/3", "2/3", 0.4384], ["H", "2b", "1/3", "2/3", 0.9214], ["H", "6c", 0.4354, 0.5646, 0.0266], ["In", "2b", "1/3", "2/3", 0.7013], ["P", "2a", 0, 0, 0.1364], ["P", "2b", "1/3", "2/3", 0.3307], ["O", "6c", 0.1542, 0.8458, 0.5996], ["O", "6c", 0.4886, 0.5114, 0.2998]], "relaxed_in": "r²SCAN+rVV10", "starting_structure": "a measured one from the Crystallography Open Database"}, "ground_state": {"method": "r²SCAN+rVV10", "program": "dft", "energy_above_hull_meV_per_atom": 12, "magnetic_order": "none"}, "notes_on_the_results": {"notes": ["The second strongest line, at 1107 cm⁻¹, is 83% as strong as the strongest, so a small error could make them change places. No line or strength counts as a value, since the structure is unstable.", "The Born charges, as means over directions and each element's atoms, are −0.59 for N, 0.25 for H, 3.45 for In, 2.91 for P and −1.69 for O. A line's dipole needn't follow from the mean Born charges, since their principal values run from −0.29 to 0.71 for H, from 1.42 to 3.54 for P and from −2.96 to −1.04 for O.", "An imaginary frequency means that in r²SCAN+rVV10 the crystal would distort along that vibration. Moving the atoms along the vibration at 339i cm⁻¹ would lower the space group to P6_3."]}, "run_times": {"this_property": ["r²SCAN+rVV10 finite-difference Γ-point phonons with their ground state (32 atoms, 50 k-points): 2.0 min on 16 vCPUs (AMD EPYC).", "r²SCAN DFPT permittivity and Born charges with their ground state (32 atoms, 50 k-points, further k-points of its own for the field's response): 19 s on 16 vCPUs (AMD EPYC).", "Together these used 37 vCPU-minutes."]}}